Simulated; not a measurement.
{"material": "amorphous SiO₂/largely crystalline HfO₂ with an oxide layer of 75% Lu and 25% P", "family": "dipole layers between amorphous silica and largely crystalline hafnia", "design": {"dopant": "Lu", "codopant": "P", "share": 25}, "added_cations_1e14_per_cm2": {"Lu": 5.44, "P": 1.81}, "method": "Learned potentials made this structure. NEP89 quenched the two films, and PET-MAD relaxed them, and then, with every mass set to 25 u, melted the middle of the stack at 5000 K, held it at 3200 K for 4.5 ps, cooled it to 1400 K in 9 ps and then to 100 K, and relaxed it. r²SCAN at 500 eV (PAW, Γ point, dipole correction) then relaxed it for up to 12 steps, towards 0.12 eV/Å. Atoms tagged 0 stayed where the potentials put them, and those tagged 2 moved as one body. The undoped stacks' and crystalline oxides' values were calculated beforehand in the DFT code, with the same PAW files. A threshold shift is the vacuum step of a blank, which is the same stack with a layer of HfO₂, less this stack's. In trials with P alone, no chain of bonds joined the silica to the hafnia in 3 of 16 cells. The shift of such a cell is that of two separate faces with the oxide between them, and not of a bonded gate stack.", "check_against_measurements": "This method missed its check: for six elements, differences between mean shifts were 0.32 V off, where 0.25 was allowed and predicting no change gives 0.44. That supports a large change's direction, and not its size. The other quantities are unchecked. No measured shift was compared for Lu. No measured shift was compared for P.", "limits": "There is no silicon channel, gate metal or fixed charge, and the layer was put at the interface by hand. The potentials have no explicit long-range electrostatics. PET-MAD's energies favour large dipoles more than r²SCAN's do, so it probably exaggerates differences between layers. The slab's free faces can set its gap. The melt's height is fixed by an assumed volume for each oxide, which the added thickness mostly repeats.", "note": "This is one small glass. Its step scatters from glass to glass by 0.6 to 1.2 V, depending on the layer, so only the mean of many is a prediction. A state's shares are as the DFT code divides it among the atoms, and another division would give other shares.", "zero_of_the_shifts": "The blank only adds HfO₂ to HfO₂, which should shift nothing, yet its vacuum step lies 0.26 ± 0.05 V from that of the stack with no layer, for an unknown cause. So the zero of these shifts is unsure by about that much, and those from the blank were mostly more negative than the measured ones.", "threshold_shift_of_all_cells_V": {"mean": -0.301, "standard_error": 0.088, "cells": 125, "mean_from_the_stack_with_no_layer": -0.046}, "r2SCAN": {"vacuum_step_hafnia_less_silica_eV": -0.771, "slab_gap_eV": 4.24, "highest_filled_state_shares": {"O": 0.95, "Si": 0.0, "Hf": 0.05, "P": 0.0, "Lu": 0.0}, "lowest_empty_state_shares": {"O": 0.47, "Si": 0.01, "Hf": 0.46, "P": 0.0, "Lu": 0.06}, "threshold_shift_V": -1.07, "largest_force_left_eV_per_angstrom": 0.112, "dopants": {"Lu": {"effective_coordination_number": 4.79, "oxygen_bond_angstrom": 2.186, "share_of_its_oxygens_on_Si": 0.39, "share_of_its_oxygens_on_Hf": 0.64}, "P": {"effective_coordination_number": 3.96, "oxygen_bond_angstrom": 1.534, "share_of_its_oxygens_on_Si": 0.25, "share_of_its_oxygens_on_Hf": 0.38}}, "Si_O_Si_bridges": 41, "oxygens_on_one_Si": 14, "O_O_bonds": 0}, "structure_from_the_learned_potentials": {"cell_angstrom": [10.5, 10.5, 30.0], "elements": "O Si O Si O O Si Si O Si O Si O O O O Si O O O O Si Si O O O Si O O O O O Si O O O O Si O O O O Si O O Si Si Si O O O Si O O Si O O O O O O Si Si O O O O O Si Si Si Si O Hf O O Hf O O O Hf Hf O O O Hf O Hf O Hf O O Hf O O O O Hf O O O O O Hf Hf O O Hf Hf O O Hf Hf O Hf O O Hf O O O O O O O O Hf O Hf O Hf O O O O O O Hf O O O Hf Hf Hf O O O P O Lu Lu O P O O Lu O O O Lu O Lu O Lu O O", "tags": "0011100001111100010101111001100101010111011010111111001101100000000000111122222221121211112122221211111121212222222221211112222111221212111121111111111111111111111111", "positions_angstrom": [[10.264, 2.8, 5.672], [2.263, 7.018, 7.216], [5.588, 5.033, 12.728], [1.869, 0.928, 11.669], [2.182, 5.641, 10.983], [3.798, 2.827, 8.461], [10.419, 5.594, 7.712], [8.931, 3.667, 6.18], [3.517, 6.931, 6.213], [2.702, 6.126, 17.417], [4.919, 1.422, 10.304], [3.862, 2.584, 10.048], [7.952, 6.383, 13.35], [5.391, 9.483, 11.003], [2.628, 7.058, 8.796], [5.298, 7.05, 8.037], [6.586, 6.3, 8.629], [9.881, 10.402, 14.114], [7.691, 7.498, 8.694], [8.934, 6.666, 10.851], [1.378, 5.684, 7.033], [10.176, 1.444, 13.605], [4.13, 9.109, 11.974], [9.202, 2.458, 10.15], [0.538, 0.237, 11.054], [4.754, 1.205, 6.52], [3.985, 2.627, 6.857], [7.333, 0.731, 10.656], [1.885, 4.227, 13.798], [5.816, 10.239, 8.49], [1.142, 0.468, 6.302], [3.599, 7.673, 11.331], [9.658, 3.0, 8.742], [2.087, 5.5, 18.824], [2.437, 2.69, 6.308], [1.193, 1.534, 13.014], [10.167, 6.987, 8.488], [9.181, 6.764, 12.44], [4.465, 3.901, 10.802], [2.998, 10.292, 11.876], [7.506, 3.908, 5.394], [1.141, 8.159, 10.662], [5.906, 0.184, 10.067], [3.308, 9.922, 7.612], [8.929, 1.836, 12.622], [5.055, 7.336, 6.45], [0.408, 9.475, 10.083], [9.057, 7.55, 9.519], [6.342, 5.615, 10.115], [7.06, 3.304, 11.391], [9.357, 9.092, 9.866], [5.952, 4.488, 11.237], [1.452, 8.335, 6.708], [1.031, 9.946, 8.708], [2.343, 7.098, 10.387], [2.472, 2.136, 10.757], [5.306, 8.948, 6.226], [10.409, 5.804, 12.795], [0.265, 5.336, 15.366], [5.923, 6.235, 5.584], [10.247, 4.506, 8.894], [1.723, 9.815, 7.287], [6.281, 4.722, 6.155], [6.855, 5.044, 7.645], [4.933, 3.802, 6.227], [8.547, 2.899, 7.563], [9.44, 5.187, 6.49], [0.447, 2.175, 8.157], [0.943, 2.064, 6.587], [4.836, 10.209, 7.184], [1.021, 5.658, 13.949], [8.093, 2.05, 11.233], [4.119, 5.372, 20.889], [1.391, 3.532, 15.748], [0.601, 6.438, 24.542], [0.596, 8.88, 24.604], [9.35, 2.492, 24.181], [2.346, 6.487, 22.584], [4.096, 6.437, 24.541], [2.348, 1.24, 22.6], [2.346, 7.733, 24.173], [5.85, 4.27, 20.387], [7.631, 5.271, 20.947], [9.347, 9.212, 22.791], [4.626, 2.664, 20.298], [5.849, 2.492, 24.182], [3.398, 9.945, 16.552], [5.782, 1.063, 20.531], [7.996, 5.999, 16.646], [2.296, 6.528, 20.552], [5.844, 6.491, 22.583], [10.276, 2.235, 15.004], [0.6, 5.074, 23.066], [2.347, 3.958, 22.784], [7.598, 8.88, 24.606], [0.598, 3.636, 24.6], [7.641, 10.477, 20.86], [9.347, 7.736, 24.174], [0.287, 2.441, 20.539], [0.36, 7.626, 20.55], [9.527, 8.15, 18.517], [9.563, 5.373, 18.758], [3.986, 0.134, 20.942], [9.01, 6.632, 20.2], [4.098, 10.326, 23.082], [0.916, 10.43, 20.869], [9.35, 6.488, 22.587], [0.733, 3.94, 19.261], [7.599, 10.328, 23.084], [5.849, 3.962, 22.787], [7.599, 1.194, 24.559], [2.348, 2.49, 24.182], [0.598, 10.326, 23.083], [9.351, 3.958, 22.782], [7.601, 5.074, 23.063], [0.601, 1.193, 24.558], [4.096, 8.878, 24.602], [8.976, 1.561, 20.422], [4.099, 1.192, 24.557], [4.572, 8.874, 13.473], [2.634, 8.276, 19.624], [9.534, 0.102, 19.049], [1.634, 7.281, 17.077], [5.849, 9.216, 22.794], [7.601, 3.637, 24.597], [5.848, 1.244, 22.6], [5.847, 7.734, 24.173], [6.427, 4.66, 18.459], [7.705, 9.458, 18.541], [8.072, 10.28, 16.832], [4.097, 5.074, 23.065], [2.347, 9.213, 22.791], [7.197, 2.61, 20.642], [9.349, 1.239, 22.601], [6.065, 8.571, 17.208], [7.596, 6.44, 24.537], [0.061, 3.476, 17.306], [2.366, 1.422, 20.469], [0.727, 5.16, 20.942], [5.868, 10.388, 18.917], [4.097, 3.635, 24.598], [8.252, 4.084, 17.526], [0.697, 9.171, 19.321], [6.225, 6.58, 17.526], [0.834, 10.228, 17.008], [7.613, 9.31, 14.08], [9.595, 8.232, 15.234], [2.257, 0.33, 17.052], [8.607, 2.38, 18.523], [10.064, 6.916, 16.775], [6.951, 5.116, 14.567], [2.258, 1.716, 16.426], [9.099, 9.06, 14.081], [7.274, 7.43, 19.22], [2.771, 4.825, 16.453], [5.872, 8.62, 15.02], [2.506, 0.251, 18.636], [7.654, 3.49, 15.812], [2.174, 6.749, 13.815], [4.206, 9.103, 18.401], [4.164, 6.775, 17.839], [9.575, 1.141, 16.957], [9.531, 8.372, 12.747], [3.4, 5.552, 12.638], [5.734, 6.555, 15.491], [2.313, 2.836, 19.119]]}, "structure_after_r2SCAN": {"cell_angstrom": [10.5, 10.5, 30.0], "elements": "O Si O Si O O Si Si O Si O Si O O O O Si O O O O Si Si O O O Si O O O O O Si O O O O Si O O O O Si O O Si Si Si O O O Si O O Si O O O O O O Si Si O O O O O Si Si Si Si O Hf O O Hf O O O Hf Hf O O O Hf O Hf O Hf O O Hf O O O O Hf O O O O O Hf Hf O O Hf Hf O O Hf Hf O Hf O O Hf O O O O O O O O Hf O Hf O Hf O O O O O O Hf O O O Hf Hf Hf O O O P O Lu Lu O P O O Lu O O O Lu O Lu O Lu O O", "tags": "0011100001111100010101111001100101010111011010111111001101100000000000111122222221121211112122221211111121212222222221211112222111221212111121111111111111111111111111", "positions_angstrom": [[10.264, 2.8, 5.672], [2.263, 7.018, 7.216], [5.555, 5.077, 12.718], [1.845, 0.974, 11.66], [2.212, 5.666, 10.993], [3.798, 2.827, 8.461], [10.419, 5.594, 7.712], [8.931, 3.667, 6.18], [3.517, 6.931, 6.213], [2.428, 6.346, 17.375], [4.896, 1.425, 10.3], [3.85, 2.595, 10.045], [7.911, 6.475, 13.322], [5.377, 9.502, 10.991], [2.628, 7.058, 8.796], [5.298, 7.05, 8.037], [6.586, 6.3, 8.629], [9.953, 10.446, 13.999], [7.691, 7.498, 8.694], [8.894, 6.68, 10.825], [1.378, 5.684, 7.033], [10.155, 1.52, 13.562], [4.116, 9.168, 11.968], [9.186, 2.466, 10.141], [0.532, 0.247, 11.055], [4.754, 1.205, 6.52], [3.985, 2.627, 6.857], [7.317, 0.758, 10.633], [1.79, 4.349, 13.867], [5.816, 10.239, 8.49], [1.142, 0.468, 6.302], [3.581, 7.731, 11.343], [9.658, 3.0, 8.742], [1.736, 5.808, 18.784], [2.437, 2.69, 6.308], [1.168, 1.649, 12.974], [10.167, 6.987, 8.488], [9.153, 6.803, 12.402], [4.451, 3.904, 10.803], [2.983, 10.348, 11.882], [7.506, 3.908, 5.394], [1.131, 8.162, 10.654], [5.894, 0.201, 10.061], [3.308, 9.922, 7.612], [8.889, 1.876, 12.601], [5.055, 7.336, 6.45], [0.403, 9.484, 10.086], [9.057, 7.566, 9.504], [6.323, 5.624, 10.109], [7.036, 3.331, 11.38], [9.354, 9.107, 9.85], [5.923, 4.508, 11.231], [1.452, 8.335, 6.708], [1.031, 9.946, 8.708], [2.349, 7.12, 10.389], [2.447, 2.159, 10.724], [5.306, 8.948, 6.226], [10.374, 5.829, 12.723], [0.066, 5.518, 15.312], [5.923, 6.235, 5.584], [10.247, 4.506, 8.894], [1.723, 9.815, 7.287], [6.281, 4.722, 6.155], [6.855, 5.044, 7.645], [4.933, 3.802, 6.227], [8.547, 2.899, 7.563], [9.44, 5.187, 6.49], [0.447, 2.175, 8.157], [0.943, 2.064, 6.587], [4.836, 10.209, 7.184], [0.924, 5.781, 13.943], [8.065, 2.077, 11.215], [3.747, 5.676, 20.837], [1.164, 3.711, 15.777], [0.223, 6.78, 24.489], [0.218, 9.222, 24.551], [8.973, 2.834, 24.128], [1.969, 6.829, 22.53], [3.718, 6.779, 24.488], [1.97, 1.582, 22.546], [1.969, 8.075, 24.12], [5.477, 4.552, 20.352], [7.271, 5.584, 20.885], [8.969, 9.554, 22.737], [4.268, 2.942, 20.256], [5.472, 2.834, 24.128], [3.006, 10.134, 16.526], [5.437, 1.334, 20.472], [7.74, 6.174, 16.573], [1.917, 6.853, 20.501], [5.466, 6.833, 22.53], [10.151, 2.335, 14.95], [0.222, 5.416, 23.012], [1.97, 4.3, 22.731], [7.221, 9.222, 24.552], [0.22, 3.978, 24.547], [7.272, 10.79, 20.869], [8.97, 8.078, 24.121], [-0.094, 2.762, 20.479], [0.009, 7.977, 20.523], [9.258, 8.394, 18.405], [9.244, 5.618, 18.7], [3.642, 0.428, 20.9], [8.719, 6.882, 20.169], [3.72, 10.668, 23.028], [0.519, 10.772, 20.802], [8.973, 6.83, 22.534], [0.402, 4.222, 19.218], [7.221, 10.67, 23.031], [5.472, 4.304, 22.733], [7.221, 1.536, 24.505], [1.971, 2.831, 24.129], [0.22, 10.668, 23.029], [8.974, 4.3, 22.729], [7.224, 5.416, 23.01], [0.224, 1.534, 24.505], [3.718, 9.22, 24.549], [8.623, 1.813, 20.372], [3.721, 1.534, 24.504], [4.583, 8.978, 13.468], [2.27, 8.553, 19.512], [9.113, 0.335, 18.97], [1.389, 7.475, 16.918], [5.471, 9.558, 22.741], [7.224, 3.979, 24.543], [5.471, 1.586, 22.546], [5.469, 8.076, 24.12], [6.084, 4.911, 18.406], [7.378, 9.67, 18.409], [7.71, 10.466, 16.657], [3.72, 5.416, 23.012], [1.969, 9.554, 22.738], [6.844, 2.899, 20.566], [8.971, 1.58, 22.548], [5.772, 8.78, 17.123], [7.218, 6.781, 24.483], [-0.235, 3.684, 17.279], [2.045, 1.724, 20.416], [0.306, 5.515, 20.875], [5.564, 10.614, 18.865], [3.72, 3.977, 24.545], [7.929, 4.32, 17.566], [0.337, 9.493, 19.267], [5.929, 6.794, 17.435], [0.484, 10.596, 17.008], [7.604, 9.548, 13.763], [9.308, 8.384, 15.186], [1.945, 0.595, 17.04], [8.254, 2.6, 18.483], [9.819, 7.093, 16.736], [6.88, 5.262, 14.576], [2.085, 1.967, 16.409], [9.057, 9.187, 13.936], [6.994, 7.671, 19.104], [2.542, 4.99, 16.503], [5.969, 8.839, 14.938], [2.206, 0.54, 18.614], [7.535, 3.593, 15.83], [2.078, 6.865, 13.802], [3.897, 9.322, 18.304], [3.889, 6.998, 17.792], [9.152, 1.441, 16.842], [9.572, 8.393, 12.698], [3.359, 5.625, 12.697], [5.588, 6.752, 15.382], [1.998, 3.145, 19.089]]}, "run_times": ["melt and quench of 2 cells with the learned potential PET-MAD, 64 runs (166 atoms): 4,031 to 7,036 s each on 4 vCPUs (AMD EPYC).", "r²SCAN relaxation, 126 runs (166 atoms): 109 to 1,159 s each on 16 vCPUs (AMD EPYC, Intel Xeon).", "HSE06 single point, 4 runs (166 atoms): 487 to 1,197 s each on 16 vCPUs (AMD EPYC, Intel Xeon)."]}